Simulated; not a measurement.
{"formula": "MnHPO3", "space_group": "P2_1/c", "property": "refractive index and optical absorption", "method": {"name": "r²SCAN+U by independent particles, moved to HSE06's gap, without excitons, local fields, phonons or spin–orbit coupling", "program": "dft", "known_error": "We have no test on magnets, and in our tests on 54 other crystals with direct gaps over 1.2 eV, it missed the refractive index measured below the gap by 3% on average."}, "notes": ["In a magnet one shift for all transitions is crude, and those within an ion's own shell, which colour many such crystals, are missing.", "The onsets share the error of HSE06's gap. We have no test on such salts of divalent manganese, and in our tests on ten ionic halides without moments, to which it gave 4 to 6 eV, HSE06 was 1.1 to 2.6 eV narrower than the measured band gap.", "Coordinates of k are in the reciprocal axes of the conventional cell.", "The remaining notes are on the crystal's structure and ground state.", "In our tests on oxides of divalent Mn or Ni, the gap in r²SCAN with a U was mostly too narrow, by up to 1.8 eV.", "r²SCAN+U can choose the wrong magnetic order, or give one to a crystal that really has none."], "values": {"refractive_index_at_long_wavelengths": 1.67, "electronic_permittivity": 2.79, "refractive_index_at_589_nm": 1.69, "refractive_index_at_589_nm_by_polarisation": {"along b": 1.68, "at 14° from a": 1.68, "at 49° from c": 1.7}, "birefringence_at_long_wavelengths": 0.019, "birefringence_at_589_nm": 0.02, "abbe_number": 57, "onset_of_direct_absorption_at_1_per_μm_eV": 5.84, "onset_above_band_gap_eV": 0.13, "onset_of_direct_absorption_at_10_per_μm_eV": 7.27, "direct_absorption_at_589_nm_per_μm": 0, "efficiency_of_an_ideal_solar_cell_0.5_μm_thick_by_direct_absorption_percent": 0.0}, "structure": {"cell": {"a": 8.078, "b": 8.226, "c": 10.428, "beta": 124.89}, "sites": [["Mn", "4e", 0.027, 0.2083, 0.0127], ["Mn", "4e", 0.3219, 0.134, 0.8759], ["H", "4e", 0.2709, 0.5806, 0.877], ["H", "4e", 0.4007, 0.5062, 0.1449], ["P", "4e", 0.0919, 0.0074, 0.314], ["P", "4e", 0.4479, 0.6477, 0.2341], ["O", "4e", 0.0153, 0.5134, 0.3645], ["O", "4e", 0.0437, 0.084, 0.6518], ["O", "4e", 0.1493, 0.1746, 0.3934], ["O", "4e", 0.2833, 0.7288, 0.6411], ["O", "4e", 0.3483, 0.2081, 0.2273], ["O", "4e", 0.4687, 0.5917, 0.3838]], "relaxed_in": "r²SCAN+U (U = 1.7 eV on Mn)", "starting_structure": "a measured one from the Crystallography Open Database"}, "ground_state": {"method": "r²SCAN+U", "program": "dft", "energy_above_hull_meV_per_atom": 0, "magnetic_order": "antiferromagnetic"}, "notes_on_the_results": {"notes": ["Every transition is moved up by 1.03 eV, which makes the least direct gap 5.74 eV, as in HSE06. The band gap in HSE06 is 5.71 eV, and without phonons nothing is absorbed between the two.", "The transition across r²SCAN+U's least direct gap, at the zone-boundary point k = (0, 0.5, 0), is weak: its Kane energy 2|p|²/m is 0.01 eV, as a mean over polarisations. The first transition at that point whose mean Kane energy is 1 eV or more lies 2.48 eV higher.", "Some polarisation reaches 1 per μm at 5.81 eV, and at 5.92 eV all of them do, a spread of 0.11 eV. The first polarisation lies at 6° from c and the last at 24° from a, 73° apart.", "Up to 13 eV, the mean ε₂, smoothed by 0.1 eV, has a peak of 3.1 at 10.5 eV."]}, "run_times": {"this_property": ["HSE06 single point with band energies (48 atoms, 12 k-points, bands at 7 k-points, spin-polarised): 95 s on 16 vCPUs (AMD EPYC).", "r²SCAN+U single point with independent-particle optics (48 atoms, 72 k-points, 36-point k-mesh for the optics, 325 bands, k·p interpolation between the k-points, spin-polarised): 4.3 min on 16 vCPUs (Intel Xeon).", "r²SCAN+U single point with independent-particle optics (48 atoms, 72 k-points, 1 k-point for the optics, 124 empty bands, spin-polarised): 2.6 min on 16 vCPUs (AMD EPYC).", "Together these used 2.3 vCPU-hours."]}}